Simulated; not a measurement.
{"material": "amorphous SiO₂/largely crystalline HfO₂ with an oxide layer of 75% Dy and 25% Sn", "family": "dipole layers between amorphous silica and largely crystalline hafnia", "design": {"dopant": "Dy", "codopant": "Sn", "share": 25}, "added_cations_1e14_per_cm2": {"Dy": 5.44, "Sn": 1.81}, "method": "Learned potentials made this structure. NEP89 quenched the two films, and PET-MAD relaxed them, and then, with every mass set to 25 u, melted the middle of the stack at 5000 K, held it at 3200 K for 4.5 ps, cooled it to 1400 K in 9 ps and then to 100 K, and relaxed it. r²SCAN in our DFT code at 500 eV (PAW, Γ point, dipole correction) then relaxed it for up to 12 steps, towards 0.12 eV/Å. Atoms tagged 0 stayed where the potentials put them, and those tagged 2 moved as one body. The undoped stacks' and crystalline oxides' values were calculated beforehand in our DFT code, with the same PAW files. A threshold shift is the vacuum step of a blank, which is the same stack with a layer of HfO₂, less this stack's. The learned potential is poor for open 4f shells, so it melted Y in place of Dy, and only the DFT relaxation tells the two apart. There Dy is trivalent, with its 4f electrons held in the core, so their levels are left out of the gap.", "check_against_measurements": "This method missed its check: for six elements, differences between mean shifts were 0.32 V off, where 0.25 was allowed and predicting no change gives 0.44. That supports a large change's direction, and not its size. The other quantities are unchecked. Measured with Dy alone, in other stacks: about −0.25 V from a 1 nm cap, of which an unknown share reached the interface (Van Elshocht et al., Journal of Vacuum Science and Technology B 27, 209, 2009). No measured shift was compared for Sn.", "limits": "There is no silicon channel, gate metal or fixed charge, and the layer was put at the interface by hand. The potentials have no explicit long-range electrostatics. PET-MAD's energies favour large dipoles more than r²SCAN's do, so it probably exaggerates differences between layers. The slab's free faces can set its gap. The melt's height is fixed by an assumed volume for each oxide, which the added thickness mostly repeats.", "note": "This is one small glass. Its step scatters from glass to glass by 0.6 to 1.2 V, depending on the layer, so only the mean of many is a prediction. A state's shares are as our DFT code divides it among the atoms, and another division would give other shares.", "caution": "Some of these results are doubtful; see the notes after them.", "zero_of_the_shifts": "The blank only adds HfO₂ to HfO₂, which should shift nothing, yet its vacuum step lies 0.26 ± 0.05 V from that of the stack with no layer, for an unknown cause. So the zero of these shifts is unsure by about that much, and those from the blank were mostly more negative than the measured ones. This layer's mean shift is negative from the blank and positive from the stack with no layer, so the calculation doesn't show which way it moves a threshold.", "threshold_shift_of_all_cells_V": {"mean": -0.245, "standard_error": 0.073, "cells": 123, "mean_from_the_stack_with_no_layer": 0.01}, "r2SCAN": {"vacuum_step_hafnia_less_silica_eV": -2.304, "slab_gap_eV": 3.473, "highest_filled_state_shares": {"O": 0.95, "Si": 0.02, "Hf": 0.0, "Dy": 0.03, "Sn": 0.0}, "lowest_empty_state_shares": {"O": 0.58, "Si": 0.03, "Hf": 0.07, "Dy": 0.05, "Sn": 0.27}, "threshold_shift_V": 0.624, "largest_force_left_eV_per_angstrom": 0.759, "dopants": {"Dy": {"effective_coordination_number": 5.04, "oxygen_bond_angstrom": 2.252, "share_of_its_oxygens_on_Si": 0.62, "share_of_its_oxygens_on_Hf": 0.5}, "Sn": {"effective_coordination_number": 5.2, "oxygen_bond_angstrom": 2.054, "share_of_its_oxygens_on_Si": 0.56, "share_of_its_oxygens_on_Hf": 0.44}}, "Si_O_Si_bridges": 39, "oxygens_on_one_Si": 19, "O_O_bonds": 0}, "structure_from_the_learned_potentials": {"cell_angstrom": [10.5, 10.5, 29.0], "elements": "O O Si O O Si O Si Si O O O Si O O O O O O O O O O Si O O O O O Si Si O Si Si O O O O Si O O O O Si Si O Si Si Si O O Si Si O Si O O O Si O O O Si O Si O O Si O O O Si O O Hf O O O Hf O Hf O O O O O O Hf O O Hf O O O O O Hf O Hf O Hf O Hf O Hf Hf O Hf Hf Hf O Hf O O Hf O O Hf O Hf O Hf O O O O O O O O Hf Hf O Hf O O O O Hf O Hf O O O Dy Sn O Dy Sn O O Dy O O Dy Dy O O O Dy O O O O O", "tags": "101110010000011110111100011001100101111000100010100000101101001000011010121221211211122112111121122211222212222121212122112212211112111222211212111111111111111111111", "positions_angstrom": [[5.554, 1.957, 11.913], [4.267, 9.809, 8.681], [4.669, 9.244, 13.912], [9.068, 1.776, 13.59], [3.33, 9.213, 12.937], [1.011, 0.326, 6.633], [6.202, 9.382, 6.76], [10.187, 0.915, 12.682], [4.406, 6.244, 7.102], [1.91, 1.123, 5.532], [3.037, 5.492, 7.493], [6.726, 3.792, 5.072], [10.164, 8.204, 6.521], [1.008, 6.183, 10.06], [1.156, 1.211, 13.304], [2.857, 5.831, 13.284], [10.055, 4.016, 10.562], [7.624, 4.59, 7.491], [2.251, 8.705, 10.016], [7.126, 6.473, 11.173], [4.99, 0.357, 13.845], [2.788, 0.724, 10.368], [8.337, 10.475, 7.751], [10.288, 6.881, 9.062], [7.386, 8.302, 8.799], [1.737, 3.805, 9.134], [7.487, 9.059, 11.254], [5.408, 3.419, 7.354], [9.9, 5.67, 8.056], [7.318, 8.854, 12.847], [9.979, 8.593, 13.641], [10.489, 1.35, 7.339], [3.357, 1.663, 6.059], [1.068, 4.543, 10.356], [8.288, 2.269, 6.419], [2.13, 4.223, 11.535], [4.852, 4.455, 11.919], [10.049, 4.652, 13.708], [7.709, 7.717, 10.321], [9.252, 4.658, 5.569], [2.946, 2.609, 7.34], [0.332, 9.541, 5.908], [8.524, 7.807, 13.349], [2.288, 4.052, 7.668], [7.985, 3.82, 6.1], [8.599, 2.178, 9.055], [9.024, 2.744, 10.534], [4.647, 9.438, 7.139], [2.747, 10.05, 9.261], [0.233, 6.815, 5.886], [1.908, 10.267, 7.858], [6.268, 4.406, 8.344], [8.918, 1.454, 7.657], [4.84, 5.424, 5.736], [3.019, 3.197, 15.284], [10.433, 8.205, 8.135], [3.272, 3.106, 13.585], [6.028, 3.705, 9.747], [7.622, 9.087, 7.414], [9.302, 7.315, 10.238], [4.16, 0.255, 6.286], [5.475, 5.844, 8.311], [6.016, 3.374, 11.314], [4.175, 7.852, 6.892], [10.364, 5.351, 6.524], [8.543, 8.26, 6.361], [1.026, 4.237, 6.667], [3.357, 4.434, 12.6], [7.736, 3.345, 11.437], [4.233, 2.712, 5.142], [9.818, 1.51, 11.206], [5.255, 3.833, 5.758], [0.676, 7.527, 13.254], [6.642, 0.889, 23.867], [6.29, 2.7, 19.697], [6.646, 4.388, 23.877], [1.391, 0.887, 23.868], [5.639, 0.87, 20.299], [2.687, 9.629, 23.499], [10.366, 9.835, 17.699], [7.238, 6.507, 19.958], [9.413, 2.636, 22.108], [0.547, 2.919, 18.128], [10.204, 5.971, 18.165], [6.838, 3.574, 13.875], [9.084, 7.888, 23.92], [6.691, 6.135, 21.916], [4.095, 5.926, 19.415], [8.07, 8.226, 19.862], [6.687, 9.638, 21.91], [1.0, 6.229, 19.643], [0.188, 0.932, 20.252], [2.785, 9.807, 17.26], [7.209, 5.835, 15.241], [6.692, 2.645, 21.914], [3.033, 1.588, 19.115], [6.803, 1.524, 13.735], [1.439, 6.133, 21.916], [2.689, 2.632, 23.501], [6.643, 7.89, 23.869], [6.465, 9.638, 19.605], [8.125, 3.005, 19.353], [7.939, 9.635, 23.494], [4.159, 9.631, 22.108], [0.025, 0.886, 22.394], [7.94, 2.634, 23.498], [4.756, 6.367, 17.684], [7.94, 6.135, 23.501], [2.688, 6.13, 23.503], [0.024, 7.885, 22.395], [3.833, 7.882, 23.926], [4.07, 0.897, 17.651], [3.837, 4.381, 23.928], [4.248, 4.024, 15.805], [5.274, 7.883, 22.398], [0.132, 7.935, 20.272], [4.162, 6.133, 22.115], [9.477, 4.042, 18.374], [1.391, 7.882, 23.871], [0.028, 4.386, 22.398], [5.506, 7.572, 20.143], [9.821, 9.749, 19.512], [9.084, 0.883, 23.919], [9.411, 9.637, 22.102], [9.997, 6.668, 15.452], [3.832, 0.877, 23.921], [1.442, 2.642, 21.914], [8.845, 3.982, 16.425], [0.054, 4.402, 20.28], [8.025, 0.082, 18.849], [3.573, 7.923, 16.976], [5.278, 4.385, 22.402], [5.545, 4.568, 20.218], [1.532, 2.657, 19.765], [2.576, 4.616, 19.608], [4.164, 2.635, 22.114], [1.438, 9.634, 21.912], [9.087, 4.384, 23.921], [5.273, 0.883, 22.396], [7.623, 5.524, 18.306], [8.46, 6.575, 16.603], [1.395, 4.385, 23.876], [7.83, 8.366, 16.836], [9.412, 6.136, 22.112], [6.4, 3.853, 16.053], [9.988, 3.095, 14.985], [2.64, 7.246, 18.987], [7.899, 5.451, 13.174], [1.131, 5.958, 14.665], [2.939, 1.699, 15.953], [1.514, 3.945, 15.349], [8.402, 10.379, 16.428], [10.092, 1.475, 16.049], [6.934, 1.575, 15.677], [2.283, 7.66, 11.777], [3.277, 1.006, 12.381], [7.605, 10.152, 13.739], [2.26, 6.998, 15.926], [5.826, 8.328, 13.19], [1.16, 0.033, 16.025], [10.092, 9.365, 15.031], [5.233, 9.779, 18.089], [4.472, 8.689, 15.383], [10.077, 9.784, 12.506], [5.497, 2.441, 17.902]]}, "structure_after_r2SCAN": {"cell_angstrom": [10.5, 10.5, 29.0], "elements": "O O Si O O Si O Si Si O O O Si O O O O O O O O O O Si O O O O O Si Si O Si Si O O O O Si O O O O Si Si O Si Si Si O O Si Si O Si O O O Si O O O Si O Si O O Si O O O Si O O Hf O O O Hf O Hf O O O O O O Hf O O Hf O O O O O Hf O Hf O Hf O Hf O Hf Hf O Hf Hf Hf O Hf O O Hf O O Hf O Hf O Hf O O O O O O O O Hf Hf O Hf O O O O Hf O Hf O O O Dy Sn O Dy Sn O O Dy O O Dy Dy O O O Dy O O O O O", "tags": "101110010000011110111100011001100101111000100010100000101101001000011010121221211211122112111121122211222212222121212122112212211112111222211212111111111111111111111", "positions_angstrom": [[5.369, 2.168, 11.8], [4.267, 9.809, 8.681], [4.762, 9.512, 13.805], [9.224, 1.986, 13.49], [3.39, 9.462, 12.901], [1.011, 0.326, 6.633], [6.202, 9.382, 6.76], [10.301, 0.99, 12.643], [4.406, 6.244, 7.102], [1.91, 1.123, 5.532], [3.037, 5.492, 7.493], [6.726, 3.792, 5.072], [10.164, 8.204, 6.521], [0.964, 6.18, 10.033], [1.245, 1.252, 13.364], [2.767, 5.974, 13.131], [9.887, 4.062, 10.528], [7.624, 4.59, 7.491], [2.203, 8.669, 9.901], [7.016, 6.698, 11.142], [5.093, 0.607, 13.752], [2.746, 0.688, 10.362], [8.337, 10.475, 7.751], [10.288, 6.881, 9.062], [7.386, 8.302, 8.799], [1.683, 3.816, 9.133], [7.588, 9.269, 11.117], [5.408, 3.419, 7.354], [9.9, 5.67, 8.056], [7.382, 9.118, 12.698], [10.023, 8.677, 13.715], [10.489, 1.35, 7.339], [3.357, 1.663, 6.059], [0.922, 4.55, 10.314], [8.288, 2.269, 6.419], [1.835, 4.208, 11.579], [4.47, 4.593, 11.536], [10.05, 5.018, 13.602], [7.733, 7.853, 10.291], [9.252, 4.658, 5.569], [2.946, 2.609, 7.34], [0.332, 9.541, 5.908], [8.517, 8.056, 13.229], [2.288, 4.052, 7.668], [7.985, 3.82, 6.1], [8.599, 2.178, 9.055], [9.058, 2.635, 10.529], [4.647, 9.438, 7.139], [2.736, 10.033, 9.24], [0.233, 6.815, 5.886], [1.908, 10.267, 7.858], [6.268, 4.406, 8.344], [8.918, 1.454, 7.657], [4.84, 5.424, 5.736], [2.984, 3.599, 15.144], [10.433, 8.205, 8.135], [3.222, 3.319, 13.504], [6.258, 3.961, 9.862], [7.622, 9.087, 7.414], [9.28, 7.303, 10.245], [4.16, 0.255, 6.286], [5.475, 5.844, 8.311], [5.896, 3.666, 11.438], [4.175, 7.852, 6.892], [10.364, 5.351, 6.524], [8.543, 8.26, 6.361], [1.026, 4.237, 6.667], [3.146, 4.557, 12.422], [7.73, 2.784, 11.433], [4.233, 2.712, 5.142], [10.092, 1.54, 11.127], [5.255, 3.833, 5.758], [0.802, 7.786, 13.103], [6.321, 1.552, 23.524], [5.998, 3.308, 19.34], [6.324, 5.051, 23.534], [1.07, 1.55, 23.524], [5.345, 1.489, 19.903], [2.365, 10.292, 23.155], [10.32, 10.336, 17.447], [6.517, 6.99, 19.314], [9.091, 3.3, 21.765], [0.375, 3.628, 17.835], [9.916, 6.519, 17.71], [6.484, 4.092, 13.044], [8.763, 8.552, 23.576], [6.369, 6.798, 21.572], [3.596, 6.644, 19.51], [7.568, 8.58, 19.429], [6.366, 10.302, 21.567], [0.56, 6.85, 19.258], [-0.053, 1.632, 19.919], [2.734, 10.215, 16.972], [7.165, 6.136, 14.856], [6.37, 3.308, 21.57], [2.785, 2.118, 18.89], [6.894, 1.776, 13.284], [1.118, 6.796, 21.572], [2.368, 3.296, 23.158], [6.322, 8.553, 23.525], [6.292, 10.182, 19.355], [7.849, 3.439, 19.008], [7.617, 10.298, 23.15], [3.838, 10.294, 21.765], [-0.296, 1.55, 22.05], [7.618, 3.298, 23.154], [4.787, 7.018, 17.934], [7.618, 6.798, 23.157], [2.367, 6.793, 23.16], [-0.297, 8.548, 22.051], [3.511, 8.546, 23.582], [3.936, 1.348, 17.529], [3.516, 5.044, 23.584], [4.151, 4.562, 15.594], [4.952, 8.546, 22.054], [-0.219, 8.548, 19.921], [3.84, 6.796, 21.771], [9.174, 4.556, 18.085], [1.07, 8.545, 23.527], [-0.293, 5.049, 22.055], [4.996, 8.363, 19.993], [9.693, 10.416, 19.195], [8.762, 1.546, 23.575], [9.089, 10.3, 21.759], [9.973, 7.282, 15.05], [3.51, 1.54, 23.578], [1.12, 3.306, 21.571], [8.726, 4.384, 16.112], [-0.368, 5.093, 19.934], [7.892, 0.532, 18.509], [3.53, 8.375, 16.813], [4.957, 5.048, 22.058], [5.192, 5.176, 19.892], [1.323, 3.267, 19.454], [2.22, 5.232, 19.454], [3.843, 3.298, 21.771], [1.116, 10.297, 21.568], [8.766, 5.047, 23.578], [4.952, 1.546, 22.052], [7.383, 5.957, 17.864], [8.341, 7.029, 16.22], [1.073, 5.048, 23.532], [7.727, 8.796, 16.4], [9.09, 6.799, 21.768], [6.271, 4.239, 15.652], [9.971, 3.438, 14.828], [2.275, 7.798, 18.643], [8.003, 5.797, 12.874], [1.152, 6.272, 14.494], [2.921, 2.138, 15.857], [1.47, 4.307, 15.212], [8.403, 10.831, 16.106], [10.109, 1.905, 15.987], [7.029, 2.238, 15.174], [2.493, 7.862, 11.747], [3.31, 1.194, 12.294], [7.64, 10.446, 13.559], [2.263, 7.318, 15.779], [5.881, 8.622, 13.022], [1.158, 0.476, 15.696], [10.045, 9.765, 14.921], [5.1, 10.203, 17.811], [4.581, 8.889, 15.254], [10.103, 9.888, 12.494], [5.321, 2.92, 17.522]]}, "notes_on_the_results": {"known_limit": "Where our DFT code holds a lanthanide's 4f shell in the core, it uses pslibrary's PAW files with an added f projector. That projector was set by agreement with VASP, so a repeat in VASP isn't wholly independent. "}, "run_times": ["melt and quench of 2 cells with the learned potential PET-MAD, 64 runs (165 atoms): 2,145 to 5,283 s each on 4 vCPUs (AMD EPYC, Intel Xeon).", "r²SCAN relaxation in our DFT code, 126 runs (165 atoms): 118 to 1,327 s each on 16 vCPUs (AMD EPYC, Intel Xeon).", "HSE06 single point in our DFT code, 4 runs (165 atoms): 868 to 1,175 s each on 16 vCPUs (AMD EPYC, Intel Xeon)."]}